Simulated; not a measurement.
{"formula": "Cr2As", "space_group": "P4/nmm", "property": "magnetocrystalline anisotropy and orbital moments", "method": {"name": "r²SCAN with spin–orbit coupling, in the projected form, by second variation, summed by tetrahedra", "program": "dft", "known_error": "On 20 ferromagnetic metals in our tests, given their measured structures and orders, it had the measured easy direction for 16 and the anisotropy constant within a factor of two for 10, but another order can reverse its sign. r²SCAN has no unique form for spins that can tilt. On 60 random magnets with small cells, in the DFT code but with smearing, older PAW data and coarser k-meshes, the spin–orbit part in its multicollinear form, which we trust less, differed from the projected form's by a median of 21%, and had the other sign for 6. In the projected form, second variation came within 10% of self-consistent runs for 56 of the 58 of those that had both."}, "notes": ["The anisotropy is for 0 K, and includes the dipolar energy. We haven't tested the orbital moments against measurements.", "The remaining notes are on the crystal's structure and ground state.", "r²SCAN puts the magnetic metals Cr, Fe and Co too low in energy beside many of their compounds, so one that has been made can seem unstable, most of all where that element is among its competing phases.", "A non-collinear magnetic order, of which none was calculated, may be lower.", "r²SCAN can give a metal moments that are too large, or that the real one lacks, and can choose the wrong order.", "r²SCAN's large moments on Cr made several metals' volumes over 5% too large in our tests."], "caution": "The crystal's structure or ground state is in some doubt; see the notes after the results.", "structure": {"origin_choice": 2, "cell": {"a": 3.795, "c": 6.491}, "sites": [["Cr", "2a", 0.75, 0.25, 0], ["Cr", "2c", 0.25, 0.25, 0.3376], ["As", "2c", 0.25, 0.25, 0.7251]], "relaxed_in": "r²SCAN", "starting_structure": "a measured one from the Crystallography Open Database"}, "values": {"anisotropy_constant_MJ_per_m3": 0.42, "anisotropy_energy_meV_per_magnetic_atom": 0.061, "easy_axis": "a", "hard_axis": "b", "direction_is_clear_of_the_k_point_error": true, "orbital_moments_μB": {"spins along a": {"Cr1": -0.007, "Cr2": -0.009}, "spins along c": {"Cr1": -0.005, "Cr2": -0.013}}}, "ground_state": {"method": "r²SCAN", "program": "dft", "energy_above_hull_meV_per_atom": 74, "magnetic_order": "antiferromagnetic"}, "notes_on_the_results": {"notes": ["In the calculated order, spins are opposed in all of the Cr1–Cr1 pairs at 2.68 Å and in half of the Cr1–Cr2 pairs at 2.90 Å. An element's sites are numbered as they come in the structure. The real crystal's pattern can be another.", "Spin–orbit coupling is added to the collinear state by second variation. In r²SCAN the spin moments within atomic spheres are Cr1 ±3.09, Cr2 ±3.34, As ±0.04 μB.", "The easiest direction is a. Spins along c cost 0.061 meV per magnetic atom more, and along b, the hardest, 0.100. The barrier between the first two is K = 0.42 MJ/m³, to within about 0.02 from the k-points and how they are summed. The order has less symmetry than the crystal, and these directions are for one of its domains.", "In meV per magnetic atom, the energy along c less that along a is made of +0.0391 from spin–orbit coupling in second variation with smearing, −0.0003 from removing the smearing and +0.0223 from the dipolar fields between the atoms (without a sample's shape). Half the change in each element's spin–orbit energy is Cr +0.0069, As +0.0329. That splits what two elements cause together equally between them, and would add up to the first part if second order were exact.", "Orbital moments are means over a site's atoms, projected on orthogonalised (Löwdin) atomic orbitals, in second variation, and positive where parallel to the atom's spin.", "The dipolar part is summed over the spin density of the run without spin–orbit coupling. It leaves out each atom's field on itself, taking an atom to be all the points that lie nearest to it. With touching spheres as the atoms, it would be +0.0226 meV per magnetic atom, in place of +0.0223.", "In its projected form, r²SCAN sees the spin density only along the direction that is being tested, so a tilt of the spins away from that direction has no exchange field.", "The finest k-mesh has 11,664 points. The directions' energies are summed on it by tetrahedra, which have no smearing but converge more slowly with the k-mesh. The density, the spin and orbital moments and the elements' shares have a Gaussian smearing of 0.1 eV. The PAW data and the cutoff, of 528 eV, are the defaults of the DFT code.", "The remaining notes are on the crystal's structure and ground state.", "Its volume ends 14% larger than in the measured structure from which it began, which is beyond the usual error.", "In its magnetic order, a distortion strains the crystal by up to 1.8% and shifts atoms by up to 0.03 Å, which is averaged out in the structure that is given."]}, "run_times": {"this_property": ["r²SCAN single point (6 atoms, 432 k-points, spin-polarised): 19 s on 4 vCPUs (Intel Xeon).", "NumPy and SciPy, dipolar sum over the spin density: 2 s on 4 vCPUs (Intel Xeon).", "r²SCAN single point with force-theorem magnetic anisotropy, continued from the converged state, 2 runs (6 atoms, 432 k-points, spin-polarised): 2.9 min (3,456-point k-mesh for the non-self-consistent bands) and 7.1 min (11,664-point k-mesh for the non-self-consistent bands) on 4 vCPUs (Intel Xeon).", "Together these used 42 vCPU-minutes."]}}